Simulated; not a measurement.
{"series": "Permittivity and gap: rutile TiO₂ with 2 Al for Ti and 1 O vacancy in 8 formula units, in the lowest arrangement found, as a (hkl) film at 0% biaxial strain", "what_changes": "the film's plane", "about": "These values are gathered from the members' own records, and the series may have further members that aren't given here. A pair of members is compared in the methods that have both. The methods disagree on it if two put it in opposite orders, each by more than any stated margin, and it's otherwise too close to tell if one is within that margin. Signs are counted likewise. A percentage is null where the mean size is within the margin. Agreement between methods doesn't show that they're right.", "quantities": [{"quantity": "1000 over the static permittivity normal to the film", "methods_and_checks": ["DFT in VASP at 0 K, in small ordered cells, from structures that the learned potential PET-MAD proposed. Each functional has its own relaxations. A ferroelectric cell's permittivity is that of one frozen domain. So a dopant or strain that makes it more polar can lower it here, and yet raise it at room temperature, by bringing the Curie point nearer. No such permittivity has a check against measurements. Of the checks against measurements that bear on such cells, r²SCAN+rVV10 passed 1 and missed 4, as the members' records say. It missed the check of changes with doping and alloying. A doped cell is one arrangement in one shape of cell, either of which can decide the sign of a change. Undoped rutile TiO₂ is much too soft here. Its permittivity in r²SCAN+rVV10 is about 270 along a and 440 along c, against a measured 90 and 167 at room temperature, and 115 and 251 at 4 K (Samara and Peercy). So it probably turns polar too readily with strain or dopants. In PBEsol even the stress-free crystal distorts, by its vibration at (½, ½, ¼), which the real one doesn't."], "members": [{"member": "(001)", "note": "As the cell repeats, its added Al atoms form endless sheets of sites under 4.7 Å apart. By formal charges, its ions' shifts give a polarisation in µC/cm² of 12.4 in r²SCAN+rVV10, 13.7 in PBEsol and 11.5 in the LDA.", "r²SCAN+rVV10": 14.9, "PBEsol": 12.9, "LDA": 14.9}, {"member": "(100)", "note": "As the cell repeats, its added Al atoms form endless sheets of sites under 4.7 Å apart. By formal charges, its ions' shifts give a polarisation in µC/cm² of 12.4 in r²SCAN+rVV10, 13.7 in PBEsol and 11.5 in the LDA.", "r²SCAN+rVV10": 34.1, "PBEsol": 34.3, "LDA": 32.1}, {"member": "(101)", "note": "As the cell repeats, its added Al atoms form endless sheets of sites under 4.7 Å apart. By formal charges, its ions' shifts give a polarisation in µC/cm² of 12.4 in r²SCAN+rVV10, 13.7 in PBEsol and 11.5 in the LDA.", "r²SCAN+rVV10": 17.0, "PBEsol": 14.9, "LDA": 17.1}, {"member": "(110)", "note": "As the cell repeats, its added Al atoms form endless sheets of sites under 4.7 Å apart. By formal charges, its ions' shifts give a polarisation in µC/cm² of 12.4 in r²SCAN+rVV10, 13.7 in PBEsol and 11.5 in the LDA.", "r²SCAN+rVV10": 32.6, "PBEsol": 34.7, "LDA": 28.7}], "agreement": {"margin": 0.5, "all methods": {"on_each_member's_sign": {"agree": 4, "disagree": 0}, "on_each_pair's_order": {"agree": 5, "disagree": 0, "too_close_to_tell": 1}}, "PBEsol against r²SCAN+rVV10": {"on_each_member's_sign": {"agree": 4, "disagree": 0}, "on_each_pair's_order": {"agree": 5, "disagree": 0, "too_close_to_tell": 1}, "mean_difference": -0.45, "mean_absolute_difference_as_percent_of_the_mean_size": 6.5, "mean_absolute_difference_in_changes_between_members_as_percent_of_their_mean_size": 20.2}, "LDA against r²SCAN+rVV10": {"on_each_member's_sign": {"agree": 4, "disagree": 0}, "on_each_pair's_order": {"agree": 6, "disagree": 0}, "mean_difference": -1.45, "mean_absolute_difference_as_percent_of_the_mean_size": 6.1, "mean_absolute_difference_in_changes_between_members_as_percent_of_their_mean_size": 19.1}}}, {"quantity": "1000 over the mean static permittivity", "methods_and_checks": ["DFT in VASP at 0 K, in small ordered cells, from structures that the learned potential PET-MAD proposed. Each functional has its own relaxations. A ferroelectric cell's permittivity is that of one frozen domain. So a dopant or strain that makes it more polar can lower it here, and yet raise it at room temperature, by bringing the Curie point nearer. No such permittivity has a check against measurements. Of the checks against measurements that bear on such cells, r²SCAN+rVV10 passed 1 and missed 4, as the members' records say. It missed the check of changes with doping and alloying. A doped cell is one arrangement in one shape of cell, either of which can decide the sign of a change. Undoped rutile TiO₂ is much too soft here. Its permittivity in r²SCAN+rVV10 is about 270 along a and 440 along c, against a measured 90 and 167 at room temperature, and 115 and 251 at 4 K (Samara and Peercy). So it probably turns polar too readily with strain or dopants. In PBEsol even the stress-free crystal distorts, by its vibration at (½, ½, ¼), which the real one doesn't."], "members": [{"member": "(001)", "note": "As the cell repeats, its added Al atoms form endless sheets of sites under 4.7 Å apart. By formal charges, its ions' shifts give a polarisation in µC/cm² of 12.4 in r²SCAN+rVV10, 13.7 in PBEsol and 11.5 in the LDA.", "r²SCAN+rVV10": 23.8, "PBEsol": 22.1, "LDA": 23.1}, {"member": "(100)", "note": "As the cell repeats, its added Al atoms form endless sheets of sites under 4.7 Å apart. By formal charges, its ions' shifts give a polarisation in µC/cm² of 12.4 in r²SCAN+rVV10, 13.7 in PBEsol and 11.5 in the LDA.", "r²SCAN+rVV10": 23.8, "PBEsol": 22.1, "LDA": 23.1}, {"member": "(101)", "note": "As the cell repeats, its added Al atoms form endless sheets of sites under 4.7 Å apart. By formal charges, its ions' shifts give a polarisation in µC/cm² of 12.4 in r²SCAN+rVV10, 13.7 in PBEsol and 11.5 in the LDA.", "r²SCAN+rVV10": 23.8, "PBEsol": 22.1, "LDA": 23.1}, {"member": "(110)", "note": "As the cell repeats, its added Al atoms form endless sheets of sites under 4.7 Å apart. By formal charges, its ions' shifts give a polarisation in µC/cm² of 12.4 in r²SCAN+rVV10, 13.7 in PBEsol and 11.5 in the LDA.", "r²SCAN+rVV10": 23.8, "PBEsol": 22.0, "LDA": 23.1}], "agreement": {"margin": 0.4, "all methods": {"on_each_member's_sign": {"agree": 4, "disagree": 0}, "on_each_pair's_order": {"agree": 0, "disagree": 0, "too_close_to_tell": 6}}, "PBEsol against r²SCAN+rVV10": {"on_each_member's_sign": {"agree": 4, "disagree": 0}, "on_each_pair's_order": {"agree": 0, "disagree": 0, "too_close_to_tell": 6}, "mean_difference": -1.72, "mean_absolute_difference_as_percent_of_the_mean_size": 7.2, "mean_absolute_difference_in_changes_between_members_as_percent_of_their_mean_size": null}, "LDA against r²SCAN+rVV10": {"on_each_member's_sign": {"agree": 4, "disagree": 0}, "on_each_pair's_order": {"agree": 0, "disagree": 0, "too_close_to_tell": 6}, "mean_difference": -0.7, "mean_absolute_difference_as_percent_of_the_mean_size": 2.9, "mean_absolute_difference_in_changes_between_members_as_percent_of_their_mean_size": null}}}, {"quantity": "the permittivity between fields of ±1 MV/cm normal to the film", "methods_and_checks": ["DFT in VASP at 0 K, in small ordered cells, from structures that the learned potential PET-MAD proposed. Each functional has its own relaxations. Of the checks against measurements that bear on such cells, r²SCAN+rVV10 passed none and missed 1, as the members' records say. A doped cell is one arrangement in one shape of cell, either of which can decide the sign of a change."], "members": [{"member": "(001)", "note": "As the cell repeats, its added Al atoms form endless sheets of sites under 4.7 Å apart.", "r²SCAN+rVV10": 66.1, "PBEsol": 75.8, "LDA": 66.1}, {"member": "(100)", "note": "As the cell repeats, its added Al atoms form endless sheets of sites under 4.7 Å apart.", "r²SCAN+rVV10": 29.5, "PBEsol": 29.1, "LDA": 31.4}, {"member": "(101)", "note": "As the cell repeats, its added Al atoms form endless sheets of sites under 4.7 Å apart.", "r²SCAN+rVV10": 58.1, "PBEsol": 65.8, "LDA": 58.0}, {"member": "(110)", "note": "As the cell repeats, its added Al atoms form endless sheets of sites under 4.7 Å apart.", "r²SCAN+rVV10": 31.2, "PBEsol": 28.9, "LDA": 35.8}], "agreement": {"margin": 2.0, "all methods": {"on_each_member's_sign": {"agree": 4, "disagree": 0}, "on_each_pair's_order": {"agree": 5, "disagree": 0, "too_close_to_tell": 1}}, "PBEsol against r²SCAN+rVV10": {"on_each_member's_sign": {"agree": 4, "disagree": 0}, "on_each_pair's_order": {"agree": 5, "disagree": 0, "too_close_to_tell": 1}, "mean_difference": 3.67, "mean_absolute_difference_as_percent_of_the_mean_size": 10.9, "mean_absolute_difference_in_changes_between_members_as_percent_of_their_mean_size": 32.3}, "LDA against r²SCAN+rVV10": {"on_each_member's_sign": {"agree": 4, "disagree": 0}, "on_each_pair's_order": {"agree": 5, "disagree": 0, "too_close_to_tell": 1}, "mean_difference": 1.6, "mean_absolute_difference_as_percent_of_the_mean_size": 3.6, "mean_absolute_difference_in_changes_between_members_as_percent_of_their_mean_size": 11.7}}}, {"quantity": "the gap, in eV", "methods_and_checks": ["DFT in VASP at 0 K, in small ordered cells, from structures that the learned potential PET-MAD proposed. Each functional has its own relaxations, but for the hybrids and any G₀W₀, which are on the r²SCAN+rVV10 structures. Of the checks against measurements that bear on such cells, HSE06 passed 1 and missed none, as the members' records say. A doped cell is one arrangement in one shape of cell, either of which can decide the sign of a change."], "members": [{"member": "(001)", "note": "As the cell repeats, its added Al atoms form endless sheets of sites under 4.7 Å apart.", "r²SCAN+rVV10": 2.57, "PBEsol": 2.17, "LDA": 2.14, "HSE06": 3.8, "dielectric-dependent hybrid": 3.78}, {"member": "(100)", "note": "As the cell repeats, its added Al atoms form endless sheets of sites under 4.7 Å apart.", "r²SCAN+rVV10": 2.57, "PBEsol": 2.17, "LDA": 2.14, "HSE06": 3.8, "dielectric-dependent hybrid": 3.78}, {"member": "(101)", "note": "As the cell repeats, its added Al atoms form endless sheets of sites under 4.7 Å apart.", "r²SCAN+rVV10": 2.57, "PBEsol": 2.17, "LDA": 2.14, "HSE06": 3.8, "dielectric-dependent hybrid": 3.78}, {"member": "(110)", "note": "As the cell repeats, its added Al atoms form endless sheets of sites under 4.7 Å apart.", "r²SCAN+rVV10": 2.57, "PBEsol": 2.17, "LDA": 2.14, "HSE06": 3.8, "dielectric-dependent hybrid": 3.78}], "agreement": {"margin": 0.02, "all methods": {"on_each_member's_sign": {"agree": 4, "disagree": 0}, "on_each_pair's_order": {"agree": 0, "disagree": 0, "too_close_to_tell": 6}}, "PBEsol against r²SCAN+rVV10": {"on_each_member's_sign": {"agree": 4, "disagree": 0}, "on_each_pair's_order": {"agree": 0, "disagree": 0, "too_close_to_tell": 6}, "mean_difference": -0.4, "mean_absolute_difference_as_percent_of_the_mean_size": 15.6, "mean_absolute_difference_in_changes_between_members_as_percent_of_their_mean_size": null}, "LDA against r²SCAN+rVV10": {"on_each_member's_sign": {"agree": 4, "disagree": 0}, "on_each_pair's_order": {"agree": 0, "disagree": 0, "too_close_to_tell": 6}, "mean_difference": -0.43, "mean_absolute_difference_as_percent_of_the_mean_size": 16.7, "mean_absolute_difference_in_changes_between_members_as_percent_of_their_mean_size": null}, "HSE06 against r²SCAN+rVV10": {"on_each_member's_sign": {"agree": 4, "disagree": 0}, "on_each_pair's_order": {"agree": 0, "disagree": 0, "too_close_to_tell": 6}, "mean_difference": 1.23, "mean_absolute_difference_as_percent_of_the_mean_size": 47.9, "mean_absolute_difference_in_changes_between_members_as_percent_of_their_mean_size": null}, "dielectric-dependent hybrid against r²SCAN+rVV10": {"on_each_member's_sign": {"agree": 4, "disagree": 0}, "on_each_pair's_order": {"agree": 0, "disagree": 0, "too_close_to_tell": 6}, "mean_difference": 1.21, "mean_absolute_difference_as_percent_of_the_mean_size": 47.1, "mean_absolute_difference_in_changes_between_members_as_percent_of_their_mean_size": null}}}]}